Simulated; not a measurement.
{"step": "Si3H8* → SiH3SiH2SiH2* + H*", "covered_by": "Si*, 12 in the cell, or 8.9 a nm²", "face": "Mo₃Si(110)", "about": "Part of a network of reactions for the thermal atomic layer deposition of Mo3Si on itself. The slab was cut from the crystal at rev-vdW-DF2's lattice (a = 4.891 Å), and is 6.7 Å thick, with its lowest 44% of atoms held and Si outermost. In rev-vdW-DF2 it had the lowest surface energy of 15 endings of 5 low-index faces that aren't polar, each in its smallest cell, at chemical potentials midway between those of the film's equilibria with its two neighbouring solids. In rev-vdW-DF2's tests of this slab with Cl, CO and an adatom, a finer k-mesh than the energies' moved an energy of adsorption by up to 0.008 eV (0.5%), a wider cell (where the site was the same) by 0.005 eV (0.3%), and more held layers by 0.05 eV (3.1%), where the percentages are of those energies' mean size.", "method": "Plane-wave PAW DFT in our DFT code. rev-vdW-DF2 made the structures and vibrations, from starts that learned potentials proposed, and r²SCAN+rVV10, optB88-vdW and RPBE are single points on those structures. optB88-vdW is close kin to rev-vdW-DF2, so their agreement shows little. RPBE has no dispersion, so it binds large fragments too weakly, to the slab and to each other. A star marks what is adsorbed. Energies are electronic, with no zero-point energy unless they say so. PET-MAD ran with D3 dispersion. The slab is Mo48Si24, with its lowest 32 atoms held, in a cell of 1.35 nm² by 25 Å, with a dipole correction. Its k-mesh is 2×2 shifted for structures and 3×3 shifted for energies, which are extrapolated from a Gaussian smearing of 0.2 eV. Each energy had a search for lower electronic states. rev-vdW-DF2's also tested for a magnet, and the other methods have spin only where it found one. In a bond or a structure the slab's atoms are marked (s) and the layer's (l), and z is from the slab's highest atom under the layer alone. Atoms count as bonded within 1.22 times the sum of their covalent radii plus 0.1 Å, and hollows of different stacking aren't told apart. Wavenumbers are with the slab held still, so by the reduced mass the stretch of a bond to one of its atoms is too low, by up to about half where that atom is much the lighter. The layer is held still too, so the stretch of a heavy atom's bond to one of its light atoms can be several times too low. The layer serves as the surface. Its atoms stay near their places in the lowest arrangement found in which all touch the slab, and none of the slab's moves by over about 1.8 Å. Each energy is taken against that layer alone. Whatever the equation names is added to the whole layer. Whether such a layer would form, or last at a process's temperature, isn't tested here. Each reactant and product is at its lowest found, in a cell of its own with the whole layer. But Si3H8* was sought by landing the free molecule, so a lower form may lie behind a barrier. A path may pass through such a form, and the values still count from the given one.", "the_layer_alone_in_rev-vdW-DF2": {"copies_by_their_bonds": {"Si to 3 Mo and 2 Si": 6, "Si to 2 Mo and 2 Si": 4, "Si to 3 Mo and 1 Si": 2}, "contacts_of_bonding_length_between_copies": {"Si–Si": 9}}, "search": "The learned potential PET-MAD began 18 scans and 40 guesses with the bonds half made, and refined the lowest. DFT tried 3 of its lowest paths, and a lower one may exist. Moves between sites are taken to be faster than the step.", "known_errors": ["Against 15 barriers of small molecules on Ru, Rh, Ir and NiAl, derived from measurements (three are those of functionals that match molecular beams, one of them RPBE), the mean absolute error was 0.41 eV (46% of the mean size) in rev-vdW-DF2, 0.50 (55%) in r²SCAN+rVV10, 0.35 (39%) in optB88-vdW and 0.16 (18%) in RPBE. On average rev-vdW-DF2 put the 7 from the gas 0.56 eV (77%) too low, the 5 splittings on the surface 0.29 eV (31%) too low and the 3 recombinations 0.28 eV (22%) too high. In rev-vdW-DF2, 29 differences between them of over 0.2 eV (0.87 on average) were 58% off, and 86% had the right sign. So rev-vdW-DF2 missed our pass mark (0.2 eV and 25%, with differences under 50% off and 85% right in sign). RPBE met it. Trends between faces are barely tested. No measured case had a halogen, a precursor or a large ligand, or was on Mo or a silicide.", "That check is of clean faces. Among spectators only two values were checked, water's binding among O on Ru and CO's barrier to burning among O on Rh (with 0.44 of a layer, against the measured 0.5), and the mean absolute error was 0.18 eV (20% of the mean size) in rev-vdW-DF2, 0.33 (37%) in r²SCAN+rVV10, 0.18 (21%) in optB88-vdW and 0.27 (30%) in RPBE. These are too few for a pass.", "A lower arrangement may exist. A fragment that is no step's reactant has seldom had such a start.", "Of 161 random states and tops on covered faces, a search twice as long from another seed found one lower by over 0.1 eV for 29 (18%), by 1.12 eV at most, and only a higher one for 25. It found one for 1 of the 2 that had none.", "In 14 random cases with no spin in the narrower cells, VASP's r²SCAN+rVV10 gave the saddles' heights over their two ends within 0.008 eV of this program's on average (1.0% of their mean size), and 0.04 eV at worst."], "outcome": "The top is a saddle that was converged on DFT's forces, with a negative curvature along its mode. DFT relaxations from its two sides gave the structures before and after it. Those could stop at 0.05 eV/Å, so either may be a shelf and no true minimum.", "top_above_the_reactants_eV": {"covered": {"rev-vdW-DF2": 0.41, "r²SCAN+rVV10": 0.37, "optB88-vdW": 0.53, "RPBE": 0.8, "range": "0.43 eV, 82% of their mean size (0.16 eV without RPBE)"}, "clean": {"rev-vdW-DF2": 0.17, "r²SCAN+rVV10": 0.2, "optB88-vdW": 0.17, "RPBE": 0.17}}, "top_above_the_free_molecule_eV": {"covered": {"rev-vdW-DF2": -0.18, "r²SCAN+rVV10": -0.17, "optB88-vdW": -0.18, "RPBE": 1.08, "range": "1.26 eV, 313% of their mean size (0.01 eV without RPBE)", "signs": "differ, but only by RPBE's"}, "clean": {"rev-vdW-DF2": -1.99, "r²SCAN+rVV10": -2.06, "optB88-vdW": -1.79, "RPBE": -0.78}}, "top_above_the_products_eV": {"covered": {"rev-vdW-DF2": 1.32, "r²SCAN+rVV10": 1.47, "optB88-vdW": 1.22, "RPBE": 1.39, "range": "0.25 eV, 19% of their mean size (0.25 eV without RPBE)"}, "clean": {"rev-vdW-DF2": 0.23, "r²SCAN+rVV10": 0.34, "optB88-vdW": 0.12, "RPBE": 0.22}}, "reaction_energy_eV": {"covered": {"rev-vdW-DF2": -0.92, "r²SCAN+rVV10": -1.1, "optB88-vdW": -0.7, "RPBE": -0.59, "range": "0.51 eV, 62% of their mean size (0.40 eV without RPBE)", "signs": "agree"}, "clean": {"rev-vdW-DF2": -0.06, "r²SCAN+rVV10": -0.14, "optB88-vdW": 0.04, "RPBE": -0.05}}, "rise_of_the_top_from_the_clean_face_eV": {"rev-vdW-DF2": 1.8, "r²SCAN+rVV10": 1.89, "optB88-vdW": 1.61, "RPBE": 1.86, "range": "0.28 eV, 16% of their mean size (0.28 eV without RPBE)", "signs": "agree"}, "rates": {"about": "By transition-state theory, at kT/h over the highest in free energy of the top and the two sides, with no tunnelling, diffusion or count of equivalent paths. Where two fragments meet, a constant is per site, and is to be multiplied by both coverages. The adsorbate's atoms vibrate harmonically on a rigid slab, with imaginary modes and those under 50 cm⁻¹ raised to that, which understates the entropy of what is loosely bound. They leave out the layer's own vibrations and the entropy of its arrangements.", "°C": [200, 300, 400], "forward": {"rev-vdW-DF2_zero_point_change_to_the_top_eV": -0.04, "rev-vdW-DF2_prefactor_over_the_top_at_300_°C_per_s": "1.0e+11", "log10_rate_constant_per_s": {"rev-vdW-DF2": [7.2, 7.8, 8.3], "r²SCAN+rVV10": [7.6, 8.1, 8.6], "optB88-vdW": [5.8, 6.7, 7.4], "RPBE": [3.0, 4.3, 5.3], "range": [4.6, 3.8, 3.3], "range_without_RPBE": [1.8, 1.4, 1.2]}}, "backward": {"rev-vdW-DF2_zero_point_change_to_the_top_eV": -0.03, "rev-vdW-DF2_prefactor_over_the_top_at_300_°C_per_s": "9.2e+12", "log10_rate_constant_per_s": {"rev-vdW-DF2": [-0.8, 1.6, 3.3], "r²SCAN+rVV10": [-2.4, 0.3, 2.2], "optB88-vdW": [0.2, 2.5, 4.1], "RPBE": [-1.6, 1.0, 2.8], "range": [2.6, 2.2, 1.9], "range_without_RPBE": [2.6, 2.2, 1.9]}}, "from_the_gas": {"about": "Of an ideal gas that is trapped at every collision, and then either leaves or takes this step, on 15 sites a nm².", "collisions_per_site_and_s_at_10_Pa": [8400.0, 7600.0, 7000.0], "log10_chance_per_collision": {"rev-vdW-DF2": [-3.3, -3.6, -3.7], "r²SCAN+rVV10": [-3.4, -3.7, -3.8], "optB88-vdW": [-3.4, -3.6, -3.7], "RPBE": [-16.8, -14.7, -13.2], "range": [13.5, 11.1, 9.5], "range_without_RPBE": [0.1, 0.1, 0.1]}}}, "in_rev-vdW-DF2": {"apart": {"Si3H8*": "no bond to the slab", "H*": "H to 1 Si", "SiH3SiH2SiH2*": "Si to 2 Mo and 2 Si; H to 1 Mo"}, "along_the_path": {"before": {"eV_against_the_top_on_the_structures_mesh": -0.27, "parting_Si1–H2_Å": 1.63, "bonded": "Si to 1 Mo and 1 Si; H to 1 Mo"}, "top": {"eV_against_the_top_on_the_structures_mesh": 0.0, "parting_Si1–H2_Å": 2.03, "bonded": "Si to 1 Si; H to 1 Mo"}, "after": {"eV_against_the_top_on_the_structures_mesh": -0.49, "parting_Si1–H2_Å": 3.17, "bonded": "Si to 1 Si; H to 1 Mo"}}, "at_the_top": {"bonds_to_the_slab_Å": {"Si1–Si(l)": [2.45], "H2–Mo(s)": [1.74]}, "own_bonds_Å": {"Si1–H3": 1.52, "Si1–H4": 1.5, "Si1–Si5": 2.36, "Si5–H6": 1.5, "Si5–H7": 1.5, "Si5–Si8": 2.35, "Si8–H9": 1.49, "Si8–H10": 1.5, "Si8–H11": 1.5}, "bader_charge_e": -0.14, "bader_charges_e": {"Si1": 1.43, "Si5": 1.27, "Si8": 1.97}, "work_function_eV": {"the_layer_alone": 4.97, "with_it": 4.88}, "wavenumbers_cm-1": "88i 51 66 76 100 121 131 184 342 366 387 448 467 500 515 519 607 632 651 734 827 843 887 894 908 1656 1992 2099 2109 2125 2128 2141 2153", "structure_Å": "Si1 0.00 0.00 2.70; H2 0.69 1.04 1.10; H3 -1.00 -0.61 3.67; H4 1.29 -0.75 2.88; Si5 0.25 2.13 3.67; H6 1.31 2.94 2.99; H7 0.73 1.80 5.05; Si8 -1.79 3.31 3.82; H9 -2.18 3.46 5.25; H10 -1.66 4.66 3.20; H11 -2.86 2.54 3.11; Si(l) -1.07 -1.22 0.86; Mo(s) 0.25 0.55 -0.52"}}, "notes": ["Si3H8* is bound differently on the clean face (Si to 1 Mo; H to 1 Mo (×3); Si to 2 Mo and 2 Si), so the two faces' values are of unlike states.", "Si3H8* is taken as it lands from the gas, with no full bond from its Si to the slab. A form with one may be much lower, and may be the one in which it lands on another face.", "In RPBE the reactant lies above the free molecule at this structure, so barriers and rates from that state mean little there."], "doubts": ["Some of these results are doubtful; see the notes after them."], "notes_on_the_results": {"doubts": ["On PET-MAD 9 of 48 starts of Si3H8* on the clean face broke up, so it may split as it lands. Its state is only the lowest that stayed whole."]}, "run_times": ["a search for a fragment's layers with the learned potential PET-MAD (104 atoms): 2,033 s on 16 vCPUs (AMD EPYC).", "anneals by molecular dynamics, and relaxations with a learned potential, and not DFT (84 atoms): 94 s on one shared H100.", "relaxations with a learned potential, and not DFT (84 atoms): 1 s on one shared H100.", "rev-vdW-DF2 relaxation of a slab in our DFT code, 5 runs (84 atoms): 54 to 101 s each on 16 vCPUs (AMD EPYC, Intel Xeon).", "rev-vdW-DF2 single point on a slab in our DFT code, with a search for lower electronic states, 4 runs (84 to 95 atoms): 22 to 727 s each on 16 vCPUs (AMD EPYC, Intel Xeon).", "a search for a fragment's poses with the learned potential PET-MAD (95 atoms): 633 s on 16 vCPUs (AMD EPYC).", "a search for a step's saddles with the learned potential PET-MAD (95 atoms): 1,726 s on 16 vCPUs (Intel Xeon).", "rev-vdW-DF2 search for a saddle and its ends in our DFT code, with the learned potential PET-MAD choosing the steps (95 atoms): 861 s on 16 vCPUs (AMD EPYC).", "r²SCAN+rVV10 single point on a slab in our DFT code, with a search for lower electronic states, 2 runs (84 to 95 atoms): 233 to 517 s each on 16 vCPUs (Intel Xeon).", "optB88-vdW single point on a slab in our DFT code, with a search for lower electronic states, 2 runs (84 to 95 atoms): 70 to 140 s each on 16 vCPUs (Intel Xeon).", "RPBE single point on a slab in our DFT code, with a search for lower electronic states, 2 runs (84 to 95 atoms): 61 to 103 s each on 16 vCPUs (Intel Xeon).", "rev-vdW-DF2 force constants of an adsorbate by finite differences in our DFT code, 2 runs (95 atoms): 525 to 729 s each on 16 vCPUs (AMD EPYC, Intel Xeon)."]}